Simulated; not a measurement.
{"formula": "GaSbI", "space_group": "C2/m", "property": "band gap", "method": {"name": "HSE06, without phonons or spin–orbit coupling, but for the values that name the coupling", "program": "dft", "known_error": "In our tests on 31 oxides and halides of Zn, Cd, Ga, In, Ge, Sn or Sb, HSE06's gap was nearly always narrower than the measured one, by 0.55 eV on average."}, "notes": ["HSE06's band edges were sought on its k-mesh, at points where the ground state's bands lie at or near their edges, and where its own levels pointed to a narrower gap. So a place that symmetry doesn't fix is usually taken from those bands, and is only rough.", "The change that spin–orbit coupling makes to the gap is from HSE06 made self-consistent with it.", "Coordinates of k are in the reciprocal axes of the conventional cell."], "structure": {"cell": {"a": 15.976, "b": 4.076, "c": 7.279, "beta": 113.95}, "sites": [["Ga", "4i", 0.0832, 0, 0.0724], ["Sb", "4i", 0.1923, 0, 0.8772], ["I", "4i", 0.381, 0, 0.6505]], "relaxed_in": "r²SCAN+rVV10", "starting_structure": "a calculated one from the Alexandria database"}, "values": {"band_gap_eV": 1.17, "gap_type": "indirect", "valence_top_at": "zone-boundary point k = (0, 0, 0.5)", "conduction_bottom_at": "near k = (0.36, 0, 0.27)", "least_direct_gap_eV": 1.22, "least_direct_gap_at": "zone-boundary point k = (0, 0, 0.5)", "band_gap_with_spin_orbit_eV": 1.12, "least_direct_gap_with_spin_orbit_eV": 1.16}, "ground_state": {"method": "r²SCAN+rVV10", "program": "dft", "energy_above_hull_meV_per_atom": 98, "band_gap_eV": 0.83, "band_gap_with_spin_orbit_eV": 0.79, "magnetic_order": "none"}, "notes_on_the_results": {"notes": ["At their nearest, the two edges' k-points lie 0.21 Å⁻¹ apart."]}, "run_times": {"this_property": ["HSE06 single point with band energies, 2 runs (6 atoms): 10 s (16 k-points, bands at 2 k-points) and 28 s (80 k-points, bands at 6 k-points) on 16 vCPUs (Intel Xeon).", "HSE06+SOC single point with band energies (6 atoms, 16 k-points, bands at 2 k-points): 46 s on 16 vCPUs (Intel Xeon).", "Together these used 22 vCPU-minutes."]}}